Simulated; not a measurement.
{"formula": "La6PtAs2S3", "space_group": "C2/m", "property": "plasma frequency and Fermi velocity", "method": {"name": "r²SCAN+rVV10", "program": "The DFT code and BoltzTraP2 26.3.1", "known_error": "In our tests on 28 metals, its plasma frequencies missed the measured ones by 13% in the median and were mostly too high, most of all in the magnets Fe and FeSn, at 1.7 and 2.6 times the measured."}, "notes": ["BoltzTraP2 interpolated the bands from 1453 irreducible k-points. The sums over the Fermi surface are at 300 K, without spin–orbit coupling. The plasma frequency is Drude's, unscreened. All electrons are taken to have one mean free path λ, which isn't calculated. Correlations that make electrons heavier are left out.", "These are the figures of the magnetic order that is given, and can change much with that order."], "caution": "The crystal's structure or ground state is in some doubt; see the notes after the results.", "structure": {"cell": {"a": 18.528, "b": 4.225, "c": 8.532, "beta": 102.96}, "sites": [["La", "4i", 0.1672, 0, 0.0831], ["La", "4i", 0.1663, 0, 0.5849], ["La", "4i", 0.4991, 0, 0.2469], ["Pt", "2a", 0, 0, 0], ["As", "4i", 0.3337, 0, 0.666], ["S", "2c", 0, 0, 0.5], ["S", "4i", 0.3316, 0, 0.1655]], "relaxed_in": "r²SCAN+rVV10", "starting_structure": "a calculated one from the Alexandria database"}, "values": {"plasma_frequency_eV": 2.17, "rms_fermi_velocity_1e5_m_per_s": 2.87, "resistivity_times_mean_free_path_1e-16_ohm_m2": 33.6, "lowest_plasma_frequency_eV": 1.61, "highest_plasma_frequency_eV": 2.59, "resistivity_times_mean_free_path_along_best_axis_1e-16_ohm_m2": 25.6, "resistivity_times_mean_free_path_along_worst_axis_1e-16_ohm_m2": 51.7, "spin_polarisation_of_current_percent": 3}, "ground_state": {"method": "r²SCAN+rVV10", "program": "dft", "energy_above_hull_meV_per_atom": 50, "magnetic_order": "ferromagnetic", "kind_of_order_is_decided_in_this_method": false}, "notes_on_the_results": {"notes": ["The plasma frequency is 2.59 eV along b, 2.20 at 6° from c and 1.61 at 6° from the normal to the bc plane, with a root mean square of 2.17.", "The resistivity times λ is 25.6 × 10⁻¹⁶ Ω m² along b, 32.4 at 3° from c and 51.7 at 3° from the normal to the bc plane, with a harmonic mean of 33.6.", "The mean plasma frequency is 1.56 eV for the majority spin and 1.52 eV for the minority spin, which add in squares. In these sums the two spins have 0.33 and 0.26 states per eV and atom, with root-mean-square velocities of 2.76 and 3.00 × 10⁵ m/s. With one relaxation time, the current's spin polarisation is 3%, in favour of the majority spin.", "The remaining notes are on the crystal's structure and ground state.", "The magnetic order is undecided, since a rougher run with opposed spins, which are slight within the atomic spheres, ended near or below parallel spins and wasn't followed up. DFT often gives a metal weak moments that the real one lacks, so this one's may not be real."]}, "run_times": {"this_property": ["r²SCAN+rVV10 single point with band energies, 8 runs (12 atoms, 288 k-points, spin-polarised): from 57 s (bands at 80 k-points) to 2.2 min (bands at 727 k-points) on 16 vCPUs (AMD EPYC), summing to 11 min.", "BoltzTraP2, band interpolation and Boltzmann transport, 4 runs (12 atoms, 10 bands): from 3 s (80 irreducible k-points) to 9 s (1,453 irreducible k-points) on 4 vCPUs (AMD EPYC), summing to 18 s.", "Together these used 3.0 vCPU-hours."]}}